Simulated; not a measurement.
{"formula": "CsNiScF6", "space_group": "Imma", "property": "Bader charges", "method": {"name": "r²SCAN+U (U = 2.4 eV on Ni), with Bader's analysis of the density", "program": "our DFT code", "known_error": "In our tests on over 100 crystals, our DFT code's and VASP's mean charges of an element differed by 0.01 e in the median, and by about 0.3 e at most, in perchlorates, where our DFT code's match a calculation with all the electrons."}, "notes": ["A Bader charge is not an oxidation state: in a salt it's usually smaller, and in an alloy it also counts how the atoms share the space.", "Our own script averages the atoms' charges, and gives any maximum of the density on a bond between two like atoms of a non-metal or metalloid to those atoms.", "The remaining notes are on the crystal's structure and ground state.", "In our tests on five chlorides and bromides, the gap in r²SCAN with a U was up to 1.5 eV too narrow. We have tested no fluoride, whose gap may be several eV too narrow.", "r²SCAN+U can choose the wrong magnetic order, or give one to a crystal that really has none."], "values": {"mean_charges_e": {"Cs": 0.95, "Ni": 1.51, "Sc": 2.25, "F": -0.78}, "mean_basin_volumes_Å3": {"Cs": 39.0, "Ni": 8.7, "Sc": 8.0, "F": 15.3}}, "structure": {"cell": {"a": 7.382, "b": 7.603, "c": 10.566}, "sites": [["Cs", "4e", 0, 0.25, 0.6031], ["Ni", "4c", 0.25, 0.25, 0.25], ["Sc", "4a", 0, 0, 0], ["F", "4e", 0, 0.25, 0.316], ["F", "4e", 0, 0.25, 0.9291], ["F", "16j", 0.1965, 0.0595, 0.1224]], "relaxed_in": "r²SCAN+U (U = 2.4 eV on Ni)", "starting_structure": "a calculated one from the Alexandria database"}, "ground_state": {"method": "r²SCAN+U", "program": "our DFT code", "energy_above_hull_meV_per_atom": 0, "magnetic_order": "antiferromagnetic"}, "run_times": {"this_property": ["Our DFT code, r²SCAN+U single point with Bader charges (36 atoms, 64 k-points, spin-polarised): 94 s on 16 vCPUs (Intel Xeon)."]}}